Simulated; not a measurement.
{"formula": "NiPt5Ga2", "space_group": "Pbam", "property": "electric field gradients and quadrupole couplings", "method": {"name": "r²SCAN", "program": "our DFT code", "known_error": "These runs use our DFT code's usual PAW data, as the ground state did."}, "notes": ["The gradients are for atoms at rest. Vzz is the tensor's principal value of largest size. A coupling is the size of eQVzz/h, for the isotope's tabulated quadrupole moment Q (Stone, IAEA, INDC(NDS)-0833, 2021). A site's number counts its element's sites in the structure's order.", "Spin–orbit coupling is left out, which can move the gradients at and beside Pt. In our tests it moved some heavy elements' by next to nothing, and Bi's in Bi₂Se₃ by over half.", "The gradients are those of the magnetic state, whose order, uneven filling of the orbitals or slight distortion can give a site a gradient or an asymmetry that the structure's symmetry forbids. Where it makes a site's atoms differ, the largest is given. An NQR line leaves out the hyperfine field of that order, which would split it.", "The remaining notes are on the crystal's structure and ground state.", "r²SCAN can give a metal moments that are too large, or that the real one lacks, and can choose the wrong order."], "caution": "Some of these results are doubtful; see the notes after them.", "values": {"sites": {"Ni": {"Vzz_1e21_V_per_m2": -2.32, "asymmetry": 0.96, "isotope": "61Ni", "quadrupole_coupling_size_MHz": 9.08, "highest_NQR_line_MHz": 5.19}, "Pt1": {"Vzz_1e21_V_per_m2": -15.1, "asymmetry": 0.64, "Vzz_axis": "at 88° to its shortest bond (to Ga)"}, "Pt2": {"Vzz_1e21_V_per_m2": -15.1, "asymmetry": 0.1, "Vzz_axis": "at 49° to its shortest bond (to Ni)"}, "Pt3": {"Vzz_1e21_V_per_m2": -15.4, "asymmetry": 0.23, "Vzz_axis": "along c"}, "Ga": {"Vzz_1e21_V_per_m2": 2.28, "asymmetry": 0.5, "isotope": "69Ga", "quadrupole_coupling_size_MHz": 9.44, "highest_NQR_line_MHz": 4.91}}}, "structure": {"cell": {"a": 5.443, "b": 10.865, "c": 3.896}, "sites": [["Ni", "2a", 0, 0, 0], ["Pt", "2c", 0, 0.5, 0], ["Pt", "4g", 0.0406, 0.2386, 0], ["Pt", "4h", 0.2293, 0.8838, 0.5], ["Ga", "4h", 0.2306, 0.6259, 0.5]], "relaxed_in": "r²SCAN", "starting_structure": "a calculated one from the Alexandria database"}, "ground_state": {"method": "r²SCAN", "program": "our DFT code", "energy_above_hull_meV_per_atom": 12, "magnetic_order": "ferromagnetic"}, "notes_on_the_results": {"notes": ["By Löwdin's projections in our DFT code, Pt1's d orbitals hold 9.00 electrons, and dxy + dx²−y² − (dxz + dyz)/2 − dz² is +0.02, with z along the axis of Vzz; Pt2's d orbitals hold 8.98 electrons, and dxy + dx²−y² − (dxz + dyz)/2 − dz² is +0.03, with z along the axis of Vzz; Pt3's d orbitals hold 8.98 electrons, and dxy + dx²−y² − (dxz + dyz)/2 − dz² is +0.02, with z along the axis of Vzz. These counts move charge from anions to cations, so they compare only between sites with like neighbours, and to about 0.03 electron. A positive imbalance makes Vzz more positive, but uneven p orbitals, which aren't counted, often outweigh it.", "The gradient at Pt1, Pt2 and Pt3 is what is left of large parts that cancel.", "The gradient at Ni is less sure than the known error says. In our repeats of gradients over 0.3 × 10²¹ V/m² that passed our other checks, our DFT code's and VASP's sizes differed by over a quarter at 17 of 48 sites of Ni, against 4% of the sites of most other elements.", "At Ni and Ga, a coarser mesh of k-points may change the gradient by up to a quarter, or by 0.04 × 10²¹ V/m² where it is small.", "We haven't compared a gradient at Pt1, Pt2 and Pt3 with measurement, so the known error doesn't cover it.", "Where the asymmetry is near 1, Vzz's sign and axis say little."]}, "run_times": {"this_property": ["Our DFT code, r²SCAN single point with electric field gradients (16 atoms, 800 k-points, spin-polarised): 96 s on 16 vCPUs (Intel Xeon).", "Our DFT code, r²SCAN single point with electric field gradients on a coarser k-mesh as a check (16 atoms, 420 k-points, spin-polarised): 1.7 min on 16 vCPUs (Intel Xeon).", "Our DFT code, r²SCAN single point (16 atoms, 440 k-points, spin-polarised): 2.1 min on 16 vCPUs (Intel Xeon).", "Together these used 87 vCPU-minutes."]}}